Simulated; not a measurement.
{"material": "amorphous Si₄₈N₄₀C₁₂ at 2.466 g/cm³", "family": "covalent amorphous films", "design": {"base": "Si", "second": "N", "second_percent": 40, "third": "C", "third_percent": 12, "fourth": null, "fourth_percent": 0, "packing": 86}, "nominal_atomic_percent": {"C": 12.0, "N": 40.0, "Si": 48.0}, "method": "One cell of this glass, which learned potentials quenched from the melt and DFT then relaxed. One cell's values scatter about the glass's. Springs hindered gas molecules from forming while it was hot, and where there is Si they also hinder any O from bonding to C or H. The density is an input. So fast a quench leaves far more dangling bonds than a real film has, and the composition may really crystallise or unmix. VASP then calculated the cells in r²SCAN+rVV10 at one k-point, without spin. A cell counts as relaxed if no force is over 0.15 eV/Å. A learned potential proposes how the ions follow a strain or a field, and directions in which it slides are pinned. That can leave one cell's modulus a fifth too high. The moduli are Voigt's averages, an upper bound. Neighbours are counted within 0.4 Å of the sum of their covalent radii but not across four-membered rings, and their means are over the atoms other than hydrogen. The mean bond length averages each kind of bond's median, and leaves out bonds to hydrogen. The formation energy is from the elements' crystals and molecules, whose runs had their own cutoff and k-meshes, with no correction. The electrons' responses are plain r²SCAN's. The spectrum is of independent electrons on a finer mesh, with the empty bands raised by HSE06's shift. The index is at 633 nm, from ε∞ in a finite field, with that spectrum's dispersion. A defect's absorption can pull a cell's index below √ε∞.", "check_against_measurements": {"summary": "Against measurements on deposited films, at their measured densities, this method's mean error, and its root-mean-square error in a change, were: Young's modulus 15% high and 31% (9 cases, and 4 with no value); index 31% high and 76% (10 cases, and 7 with no value); dielectric constant κ 4% low and 23% (13 cases, and 1 with no value). Over amorphous materials of all sorts, they were 1% high and 2% for 50 bond lengths, and 1% high and 13% for 53 coordination numbers. The index did no better than predicting no change. No formation energy or thermal conductivity was compared.", "properties": {"Young's modulus": {"bar": "missed, with an error in a change of 31%, against a bar of 22% and 143% for predicting no change", "least_change_taken_as_resolved": "37%"}, "dielectric constant κ": {"bar": "missed, with an error in a change of 23%, against a bar of 15% and 40% for predicting no change", "least_change_taken_as_resolved": "27%"}, "mean bond length": {"bar": "missed, with an error in a change of 2.7% among films, against a bar of 2% and 22% for predicting no change", "least_change_taken_as_resolved": "4%"}, "mean coordination number": {"bar": "missed, with an error in a change of 13% (15% among films), against a bar of 10% and 69% for predicting no change", "least_change_taken_as_resolved": "17%"}}, "failed": {"refractive index": "an error in a change of 76%, against a bar of 3.5% and 18% for predicting no change"}}, "atoms_in_the_cell": {"C": 12, "N": 40, "Si": 48}, "density_g_per_cm3": 2.466, "youngs_modulus_gpa": 184.201, "mean_coordination": 3.5, "mean_bond_length_angstrom": 1.843, "formation_energy_ev_per_atom": -0.569, "pressure_gpa": -8.279, "bulk_modulus_gpa": 104.861, "shear_modulus_gpa": 76.291, "failures": [], "structure_from_the_learned_potential": {"cubic_cell_side_angstrom": 11.139, "positions_angstrom": {"C": [[7.927, 10.572, 7.847], [6.296, 8.507, 6.294], [9.628, 0.085, 10.78], [5.08, 3.26, 6.779], [10.286, 3.4, 6.131], [10.035, 3.325, 0.349], [11.102, 2.068, 3.854], [0.947, 9.741, 5.279], [3.457, 7.52, 6.249], [9.535, 0.312, 5.204], [6.817, 4.118, 1.396], [1.0, 4.83, 3.722]], "N": [[3.102, 10.857, 9.945], [5.125, 0.143, 8.082], [5.893, 4.085, 9.774], [6.492, 4.595, 4.36], [8.196, 7.352, 8.236], [6.777, 11.111, 1.844], [3.8, 8.24, 0.006], [10.407, 8.413, 1.338], [2.238, 0.218, 3.175], [8.859, 6.436, 11.089], [3.8, 2.484, 11.038], [2.926, 1.981, 8.384], [10.67, 5.737, 1.369], [4.111, 10.51, 1.345], [1.315, 9.606, 0.632], [6.096, 9.729, 10.426], [8.426, 6.043, 5.58], [4.598, 8.522, 8.591], [6.494, 1.04, 10.613], [5.919, 6.024, 7.469], [9.518, 1.848, 8.63], [2.706, 10.119, 7.206], [8.726, 1.637, 2.112], [0.968, 1.88, 10.465], [4.02, 9.758, 4.559], [6.08, 2.273, 3.81], [4.06, 3.888, 2.608], [9.212, 8.594, 5.897], [7.82, 4.376, 7.767], [1.046, 1.288, 6.554], [6.272, 6.844, 10.454], [4.226, 5.396, 0.408], [1.972, 6.88, 1.618], [8.708, 6.852, 3.2], [6.62, 11.005, 4.862], [9.094, 4.113, 3.354], [1.779, 4.191, 0.941], [10.762, 10.388, 7.61], [7.62, 2.165, 6.291], [10.731, 10.781, 2.516]], "Si": [[2.609, 1.494, 10.016], [1.518, 1.815, 2.928], [10.781, 1.726, 5.624], [7.868, 6.946, 9.863], [9.532, 0.038, 8.616], [5.234, 8.232, 10.138], [5.653, 10.8, 0.599], [3.472, 3.873, 0.953], [10.314, 5.21, 10.842], [3.843, 10.144, 8.462], [10.282, 1.898, 10.242], [9.511, 6.966, 1.596], [6.403, 3.057, 5.347], [7.853, 0.476, 5.997], [8.029, 5.346, 4.015], [10.316, 9.888, 5.906], [0.661, 6.469, 4.651], [7.674, 5.982, 7.115], [1.014, 10.116, 3.444], [1.05, 5.39, 1.968], [3.898, 10.874, 3.105], [7.894, 8.769, 7.102], [8.037, 0.701, 0.812], [2.705, 3.661, 3.764], [5.373, 2.462, 10.136], [5.969, 5.136, 0.039], [8.888, 3.044, 7.256], [1.179, 10.768, 6.876], [5.039, 7.527, 7.15], [3.335, 6.793, 0.663], [9.835, 0.897, 3.287], [5.816, 3.779, 2.911], [6.487, 10.924, 9.121], [2.768, 9.119, 5.724], [10.712, 10.109, 0.88], [1.911, 2.596, 7.143], [10.569, 3.782, 4.265], [6.048, 0.632, 3.377], [9.453, 7.219, 4.835], [5.624, 9.674, 5.231], [0.983, 8.347, 1.864], [0.743, 2.775, 0.841], [2.94, 9.853, 0.21], [8.647, 3.395, 1.771], [4.657, 1.856, 8.049], [6.044, 4.392, 8.045], [2.431, 6.154, 6.066], [3.41, 3.96, 6.009]]}}, "structure_relaxed_by_dft": {"cubic_cell_side_angstrom": 11.139, "positions_angstrom": {"C": [[7.91, 10.572, 7.839], [6.281, 8.497, 6.286], [9.614, 0.058, 10.782], [5.054, 3.254, 6.767], [10.335, 3.406, 6.162], [10.044, 3.307, 0.365], [11.098, 2.074, 3.859], [0.956, 9.771, 5.273], [3.442, 7.517, 6.209], [9.541, 0.31, 5.206], [6.846, 4.123, 1.393], [1.007, 4.827, 3.707]], "N": [[3.075, 10.836, 9.947], [5.096, 0.145, 8.093], [5.885, 4.074, 9.765], [6.483, 4.583, 4.362], [8.16, 7.369, 8.232], [6.787, 11.099, 1.826], [3.802, 8.225, 11.137], [10.43, 8.406, 1.488], [2.279, 0.297, 3.188], [8.875, 6.538, 11.112], [3.803, 2.459, 11.032], [2.893, 1.999, 8.393], [10.682, 5.715, 1.345], [4.123, 10.495, 1.337], [1.331, 9.551, 0.703], [6.085, 9.709, 10.398], [8.425, 6.035, 5.605], [4.578, 8.511, 8.574], [6.483, 1.016, 10.587], [5.902, 6.014, 7.455], [9.505, 1.836, 8.641], [2.699, 10.115, 7.204], [8.725, 1.629, 2.12], [0.957, 1.861, 10.487], [4.017, 9.776, 4.541], [6.079, 2.264, 3.796], [4.057, 3.877, 2.606], [9.2, 8.611, 5.884], [7.806, 4.373, 7.769], [1.048, 1.285, 6.555], [6.263, 6.83, 10.437], [4.243, 5.381, 0.4], [2.01, 6.851, 1.64], [8.694, 6.819, 3.221], [6.632, 10.999, 4.862], [9.105, 4.1, 3.381], [1.79, 4.188, 0.913], [10.758, 10.381, 7.621], [7.632, 2.174, 6.286], [10.782, 10.834, 2.51]], "Si": [[2.591, 1.47, 10.026], [1.503, 1.85, 2.924], [10.782, 1.715, 5.619], [7.876, 7.018, 9.892], [9.515, 0.026, 8.634], [5.22, 8.21, 10.119], [5.665, 10.777, 0.579], [3.479, 3.867, 0.942], [10.353, 5.254, 10.773], [3.823, 10.133, 8.468], [10.268, 1.891, 10.263], [9.525, 6.949, 1.619], [6.393, 3.048, 5.346], [7.867, 0.474, 5.997], [8.027, 5.332, 4.036], [10.319, 9.89, 5.908], [0.657, 6.668, 4.389], [7.673, 5.988, 7.14], [1.046, 10.192, 3.444], [1.058, 5.383, 1.961], [3.913, 10.876, 3.091], [7.89, 8.77, 7.093], [8.077, 0.671, 0.823], [2.693, 3.68, 3.762], [5.373, 2.453, 10.137], [5.982, 5.14, 0.03], [8.894, 3.057, 7.27], [1.172, 10.772, 6.9], [5.023, 7.515, 7.129], [3.334, 6.773, 0.649], [9.839, 0.899, 3.301], [5.818, 3.779, 2.904], [6.481, 10.906, 9.101], [2.762, 9.141, 5.715], [10.768, 10.047, 0.918], [1.852, 2.628, 7.147], [10.609, 3.803, 4.269], [6.076, 0.619, 3.37], [9.455, 7.205, 4.855], [5.626, 9.669, 5.224], [0.997, 8.265, 2.112], [0.731, 2.785, 0.844], [2.92, 9.821, 0.223], [8.683, 3.401, 1.782], [4.624, 1.859, 8.039], [6.033, 4.388, 8.035], [2.364, 6.209, 5.928], [3.369, 3.991, 6.02]]}}, "run_times": ["melt and quenches on learned NEPs in LAMMPS, and an anneal on PET-MAD-S 1.6, 6 runs (100 atoms): 4,615 to 4,974 s each on 4 vCPUs (AMD EPYC).", "r²SCAN+rVV10 relaxation in VASP, 6 runs (100 atoms): 380 to 2,039 s each on 16 vCPUs (AMD EPYC, Intel Xeon).", "r²SCAN response to a field in VASP, 4 runs (100 atoms): 672 to 1,537 s each on 16 vCPUs (AMD EPYC, Intel Xeon).", "r²SCAN response to a field in VASP (again, by damped steps, as the Born charges had missed their sum rule), 4 runs (100 atoms): 1,068 to 4,742 s each on 16 vCPUs (AMD EPYC, Intel Xeon).", "r²SCAN+rVV10 force constants in VASP, 4 runs (100 atoms): 480 to 621 s each on 16 vCPUs (AMD EPYC, Intel Xeon).", "r²SCAN+rVV10 elastic constants in VASP, 6 runs (100 atoms): 694 to 1,413 s each on 16 vCPUs (AMD EPYC, Intel Xeon).", "HSE06 levels in VASP, 4 runs (100 atoms): 102 to 107 s each on 16 vCPUs (AMD EPYC, Intel Xeon).", "r²SCAN optical spectrum in VASP, 4 runs (100 atoms): 254 to 529 s each on 16 vCPUs (AMD EPYC, Intel Xeon)."]}